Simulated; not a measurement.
{"material": "rutile TiO₂ with 1 Nd for Ti and 1 interstitial H in 16 formula units, in the lowest arrangement found, stress-free", "wanted": "its energy against competing phases", "series": ["rutile TiO₂ with 1 M for Ti and 1 interstitial H in 16 formula units, in the lowest arrangement found, stress-free: M changes", "rutile TiO₂ with n times 1 Nd for Ti and 1 interstitial H, in the lowest arrangement found, stress-free: the share changes", "rutile TiO₂ with 1 Nd for Ti in 16 formula units, made neutral, in the lowest arrangement found, stress-free: what makes it neutral changes"], "method": "Plane-wave PAW DFT in VASP 6.6.1 (a patched build, r10), at 0 K and without spin, in a neutral periodic cell, Ti₁₅NdHO₃₂. It has a cutoff of 600 eV, mostly the GW potentials, a correction for Pulay stress, and 8 k-points, moved a quarter of a step off Γ. The 4f shell of Nd is held in the core. The learned potential PET-MAD relaxed all 10 distinct arrangements of the added and missing atoms. It then searched for distortions from 214 shaken starts, and PBEsol relaxed its lowest 6 minima and went on from the lowest. The arrangements had two searches, of which the second and longer favoured symmetric ones, and replaced the first only if PBEsol put it 3 meV per formula unit lower. Each functional relaxed the atoms and the lattice itself, and went on downhill wherever a vibration at Γ was unstable, alone or with a strain, whose stiffness was taken from the learned potential. So only distortions with this cell's period were tried. Each other phase has its own search and relaxations, in a cell and on a k-mesh of its own. HSE06's energies are for the r²SCAN+rVV10 structures, as PBEsol's on a fine k-mesh plus the hybrid's change from it on a coarse one.", "definitions": "A formula unit is that of the undoped host, TiO₂, with its share of any added or missing atoms. Energies have no zero-point or thermal part, and no surfaces. A cell's framework is the bonds of the cations on Ti's sites, up to 1.3 times each one's mean length. The cell counts as its phase while it keeps most of the ideal framework's bonds, gains few others, and keeps roughly its shape, so it may be tilted, distorted, or rebuilt around a dopant. Coordinations are Hoppe's effective ones.", "known_errors": ["Against measurements, where the first method is judged by marks that were set beforehand.", "The enthalpy from undoped rutile to anatase, brookite and α-PbO₂-type TiO₂, in r²SCAN+rVV10, PBEsol, the LDA and HSE06: 3 changes are off by 169%, 287%, 240% and 305% of their mean size (mark 50%); the sign is right in 0, 0, 0 and 0 of 3 (mark 100%). That misses.", "Every method here puts undoped anatase, brookite and α-PbO₂-type TiO₂ below rutile, though all three are measured to lie above it.", "In four cases, finer k-meshes moved these energies by up to 1.5 meV per formula unit (6% of that difference), and HSE06's by up to 4 meV (1% of that one).", "A doped cell is one arrangement, and not an average over them. So the arrangement, and the cell's shape, can decide the sign of a change, and of a trend with the share.", "The learned potential slightly favours polar forms. Of the first 135 cells that were searched again from another seed, two ended lower, by 1 and 4 meV per formula unit. "], "the anatase phase's energy over the rutile one's, in meV per formula unit": {"r²SCAN+rVV10": 5.3, "PBEsol": -52.3, "LDA": -19.9, "HSE06": -89.7, "methods_agree_on_the_sign": "no"}, "changes": {"from": "rutile TiO₂, stress-free", "the anatase phase's energy over the rutile one's, in meV per formula unit": {"r²SCAN+rVV10": 9.6, "PBEsol": 10.5, "LDA": 14.7, "HSE06": 1.6, "methods_agree_on_the_sign": "yes"}}, "each_phase_in_r²SCAN+rVV10": {"rutile": {"space_group": "P1", "a_b_c_A": [4.59, 4.665, 3.009], "volume_per_formula_unit_A3": 32.22, "mean_bond_A_and_coordination": {"Ti": [1.95, 5.7], "Nd": [2.29, 6.1], "H": [0.984, 1.0]}, "framework's_bonds": {"ideal": 96, "lost": 0, "new": 2}, "largest_shift_from_an_ideal_site_A": 0.53, "HSE06_gap_eV": 3.51}, "anatase": {"space_group": "Pm", "a_b_c_A": [3.78, 3.793, 9.933], "volume_per_formula_unit_A3": 35.6, "mean_bond_A_and_coordination": {"Ti": [1.939, 5.7], "Nd": [2.296, 5.9], "H": [0.971, 1.0]}, "framework's_bonds": {"ideal": 96, "lost": 2, "new": 0}, "largest_shift_from_an_ideal_site_A": 0.68, "HSE06_gap_eV": 3.61}}, "notes_on_the_results": {"doubts": ["The rutile cell is partly rebuilt, since its framework has 2 bonds that the ideal phase lacks."]}, "run_times": ["a search with the learned potential PET-MAD, 2 runs (49 atoms): 260 to 261 s each on 16 vCPUs (Intel Xeon).", "a search with the learned potential PET-MAD, 2 runs (49 atoms): 386 to 530 s each on 32 vCPUs (AMD EPYC).", "PBEsol relaxation in VASP, 17 runs (49 atoms): 306 to 1,324 s each on 32 vCPUs (AMD EPYC, Intel Xeon).", "PBEsol forces on displaced atoms in VASP, 32 runs (49 atoms): 1,248 to 2,962 s each on 32 vCPUs (AMD EPYC, Intel Xeon).", "r²SCAN+rVV10 relaxation in VASP, 3 runs (49 atoms): 972 to 1,869 s each on 32 vCPUs (AMD EPYC).", "PBEsol permittivity and Born charges by perturbation theory in VASP, 3 runs (49 atoms): 2,208 to 2,432 s each on 32 vCPUs (AMD EPYC).", "r²SCAN+rVV10 forces on displaced atoms in VASP, 15 runs (49 atoms): 1,057 to 2,025 s each on 32 vCPUs (AMD EPYC, Intel Xeon).", "r²SCAN+rVV10 relaxation under constant forces in VASP, 8 runs (49 atoms): 1,620 to 4,435 s each on 32 vCPUs (AMD EPYC, Intel Xeon).", "r²SCAN+rVV10 levels on a fine mesh in VASP (49 atoms): 1,285 s on 32 vCPUs (AMD EPYC).", "PBEsol relaxation under constant forces in VASP, 4 runs (49 atoms): 590 to 1,293 s each on 32 vCPUs (AMD EPYC, Intel Xeon).", "PBEsol levels on a fine mesh in VASP, 3 runs (49 atoms): 515 to 977 s each on 32 vCPUs (AMD EPYC, Intel Xeon).", "LDA relaxation in VASP, 2 runs (49 atoms): 540 to 1,164 s each on 32 vCPUs (AMD EPYC, Intel Xeon).", "LDA forces on displaced atoms in VASP, 11 runs (49 atoms): 175 to 2,191 s each on 32 vCPUs (AMD EPYC, Intel Xeon).", "LDA permittivity and Born charges by perturbation theory in VASP (49 atoms): 2,278 s on 32 vCPUs (AMD EPYC).", "LDA relaxation under constant forces in VASP, 3 runs (49 atoms): 544 to 1,296 s each on 32 vCPUs (AMD EPYC, Intel Xeon).", "LDA levels on a fine mesh in VASP (49 atoms): 1,046 s on 32 vCPUs (AMD EPYC).", "HSE06 single point in VASP, 2 runs (49 atoms): 1,573 to 2,002 s each on 32 vCPUs (AMD EPYC, Intel Xeon).", "dielectric-dependent hybrid single point in VASP (49 atoms): 1,541 s on 32 vCPUs (Intel Xeon)."]}